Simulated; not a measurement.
{"material": "amorphous SiO₂/largely crystalline HfO₂ with an oxide layer of 50% Ca and 50% Po", "family": "dipole layers between amorphous silica and largely crystalline hafnia", "design": {"dopant": "Ca", "codopant": "Po", "share": 50}, "added_cations_1e14_per_cm2": {"Ca": 3.63, "Po": 3.63}, "method": "Learned potentials made this structure. NEP89 quenched the two films, and PET-MAD relaxed them, and then, with every mass set to 25 u, melted the middle of the stack at 5000 K, held it at 3200 K for 4.5 ps, cooled it to 1400 K in 9 ps and then to 100 K, and relaxed it. r²SCAN at 500 eV (PAW, Γ point, dipole correction) then relaxed it for up to 12 steps, towards 0.12 eV/Å. Atoms tagged 0 stayed where the potentials put them, and those tagged 2 moved as one body. The undoped stacks' and crystalline oxides' values were calculated beforehand in the DFT code, with the same PAW files. A threshold shift is the vacuum step of a blank, which is the same stack with a layer of HfO₂, less this stack's.", "check_against_measurements": "This method missed its check: for six elements, differences between mean shifts were 0.32 V off, where 0.25 was allowed and predicting no change gives 0.44. That supports a large change's direction, and not its size. The other quantities are unchecked. No measured shift was compared for Ca. No measured shift was compared for Po.", "limits": "There is no silicon channel, gate metal or fixed charge, and the layer was put at the interface by hand. The potentials have no explicit long-range electrostatics. PET-MAD's energies favour large dipoles more than r²SCAN's do, so it probably exaggerates differences between layers. The slab's free faces can set its gap. The melt's height is fixed by an assumed volume for each oxide, which the added thickness mostly repeats.", "note": "This is one small glass. Its step scatters from glass to glass by 0.6 to 1.2 V, depending on the layer, so only the mean of many is a prediction. A state's shares are as the DFT code divides it among the atoms, and another division would give other shares.", "zero_of_the_shifts": "The blank only adds HfO₂ to HfO₂, which should shift nothing, yet its vacuum step lies 0.26 ± 0.05 V from that of the stack with no layer, for an unknown cause. So the zero of these shifts is unsure by about that much, and those from the blank were mostly more negative than the measured ones.", "threshold_shift_of_all_cells_V": {"mean": -0.968, "standard_error": 0.074, "cells": 127, "mean_from_the_stack_with_no_layer": -0.707}, "r2SCAN": {"vacuum_step_hafnia_less_silica_eV": 1.375, "slab_gap_eV": 2.799, "highest_filled_state_shares": {"O": 0.95, "Si": 0.0, "Hf": 0.05, "Po": 0.0, "Ca": 0.0}, "lowest_empty_state_shares": {"O": 0.56, "Si": 0.15, "Hf": 0.01, "Po": 0.26, "Ca": 0.03}, "threshold_shift_V": -2.924, "largest_force_left_eV_per_angstrom": 0.075, "dopants": {"Ca": {"effective_coordination_number": 4.54, "oxygen_bond_angstrom": 2.327, "share_of_its_oxygens_on_Si": 0.56, "share_of_its_oxygens_on_Hf": 0.39}, "Po": {"effective_coordination_number": 4.06, "oxygen_bond_angstrom": 2.097, "share_of_its_oxygens_on_Si": 0.27, "share_of_its_oxygens_on_Hf": 0.6}}, "Si_O_Si_bridges": 43, "oxygens_on_one_Si": 9, "O_O_bonds": 0}, "structure_from_the_learned_potentials": {"cell_angstrom": [10.5, 10.5, 29.0], "elements": "O O Si O O O O O O O Si O O O Si Si O O Si Si O O Si Si O O Si O Si Si O Si Si Si Si Si O Si Si O Si O Si O O O O O Si O O O O O O Si O O O O O O O Si O O Si O O O O O Hf O O Hf O O O O O Hf Hf Hf O Hf O O O O Hf O O O Hf O O Hf Hf O O O O O O O Hf O O O Hf Hf Hf O O O O O O O O Hf O O O Hf Hf Hf O Hf O Hf O O Hf O O O O Hf Hf Hf O O O O O O Po O Ca Po Ca O O Ca O O O Ca Po O Po O", "tags": "01011101001011010000100101111100011100000000010100001111011111011111100021121221221111222221221111221121121221112112212122112112122221121122122111111111111111111111", "positions_angstrom": [[8.918, 8.432, 8.344], [0.362, 2.901, 13.823], [9.775, 1.052, 7.111], [7.776, 10.221, 10.069], [0.784, 0.507, 13.134], [5.475, 0.807, 10.982], [4.837, 8.443, 7.942], [9.9, 8.324, 13.661], [6.283, 1.078, 8.558], [0.777, 1.049, 6.523], [5.834, 8.334, 13.058], [5.702, 6.305, 5.514], [10.423, 2.026, 11.222], [4.847, 6.573, 9.929], [7.134, 6.383, 6.386], [10.25, 1.787, 12.88], [3.78, 4.45, 5.259], [2.109, 9.531, 5.398], [1.842, 8.138, 6.24], [5.511, 2.351, 7.913], [5.763, 6.814, 12.398], [2.535, 3.349, 7.213], [4.111, 5.93, 5.91], [7.985, 3.921, 10.428], [6.579, 3.515, 7.69], [9.391, 8.436, 10.99], [0.488, 1.217, 9.941], [2.984, 0.563, 11.854], [8.803, 8.116, 12.581], [8.257, 8.705, 9.835], [4.159, 5.885, 7.534], [8.142, 3.76, 7.412], [2.794, 3.078, 8.782], [8.651, 5.131, 13.044], [2.256, 4.693, 11.281], [1.624, 10.166, 12.057], [8.94, 2.442, 6.811], [2.239, 0.499, 6.097], [9.228, 8.556, 6.754], [8.087, 7.658, 5.984], [5.133, 6.892, 8.377], [8.111, 5.044, 6.387], [3.501, 2.99, 5.948], [4.367, 2.756, 8.981], [4.866, 2.257, 6.438], [7.367, 4.639, 13.876], [2.849, 6.98, 5.591], [6.776, 4.998, 10.593], [3.508, 9.333, 8.272], [3.264, 0.193, 7.378], [6.653, 6.576, 7.928], [2.259, 8.384, 7.809], [7.066, 7.693, 10.197], [2.916, 3.807, 12.35], [1.453, 6.007, 11.55], [4.255, 10.299, 11.212], [0.204, 7.961, 6.296], [2.403, 4.38, 9.702], [7.47, 2.386, 10.511], [5.466, 8.533, 14.576], [1.88, 8.631, 12.305], [8.738, 1.31, 13.189], [8.663, 4.085, 8.923], [6.797, 0.995, 10.088], [3.579, 9.652, 9.832], [0.907, 10.247, 10.534], [6.2, 6.48, 10.885], [1.807, 1.915, 9.312], [3.554, 2.109, 18.205], [9.102, 10.183, 6.502], [2.8, 1.732, 5.166], [9.939, 0.973, 8.731], [10.435, 7.856, 23.408], [5.157, 10.213, 20.172], [7.023, 7.346, 18.193], [6.934, 2.608, 23.41], [1.634, 4.996, 20.093], [1.687, 3.901, 23.782], [3.434, 1.133, 22.02], [7.033, 10.015, 18.308], [10.433, 9.107, 21.824], [3.435, 2.606, 23.408], [5.209, 0.924, 18.527], [10.469, 8.83, 19.684], [1.707, 10.234, 20.122], [8.726, 6.227, 18.561], [8.685, 1.462, 23.834], [3.434, 6.384, 22.022], [6.936, 6.383, 22.022], [8.683, 9.151, 23.782], [8.685, 5.27, 22.309], [8.746, 10.253, 20.159], [10.436, 6.385, 22.018], [1.684, 1.46, 23.832], [1.697, 0.985, 18.305], [5.203, 4.994, 20.14], [8.682, 4.959, 20.144], [10.463, 3.484, 19.681], [3.435, 7.857, 23.409], [5.184, 1.46, 23.834], [1.691, 7.671, 19.883], [8.929, 4.168, 11.728], [10.434, 1.134, 22.022], [3.436, 4.899, 18.193], [8.355, 2.851, 15.833], [5.185, 6.71, 23.834], [5.088, 6.22, 18.426], [6.934, 9.106, 21.825], [10.434, 3.858, 21.828], [1.261, 5.878, 16.081], [6.963, 8.737, 19.788], [8.73, 0.887, 18.398], [6.936, 7.856, 23.409], [10.396, 7.331, 18.174], [9.966, 5.361, 13.978], [5.18, 3.901, 23.783], [8.681, 3.903, 23.784], [10.411, 4.81, 18.128], [6.935, 1.134, 22.022], [5.218, 2.44, 20.032], [8.687, 6.71, 23.834], [5.184, 0.02, 22.309], [4.798, 9.095, 12.073], [4.157, 0.846, 14.222], [3.434, 3.857, 21.824], [3.467, 3.544, 19.683], [6.938, 3.46, 19.726], [1.683, 0.021, 22.307], [5.582, 6.226, 16.347], [5.184, 5.271, 22.31], [5.184, 9.151, 23.782], [8.683, 0.022, 22.309], [6.934, 3.856, 21.826], [6.917, 2.035, 18.169], [3.395, 8.8, 19.681], [1.683, 9.151, 23.78], [1.695, 2.436, 19.852], [8.722, 7.689, 20.028], [3.435, 9.105, 21.825], [10.435, 2.607, 23.41], [1.701, 6.211, 18.37], [1.684, 5.271, 22.31], [1.683, 6.71, 23.834], [8.717, 2.402, 19.886], [8.562, 5.579, 16.361], [7.379, 8.893, 12.809], [3.397, 10.09, 18.145], [2.152, 0.984, 16.201], [6.734, 4.602, 15.967], [10.465, 10.145, 18.174], [1.116, 7.86, 10.359], [3.642, 10.116, 15.672], [1.112, 7.012, 13.879], [5.159, 7.698, 19.875], [5.386, 0.211, 16.526], [6.858, 8.763, 16.36], [10.441, 2.139, 18.037], [8.39, 6.56, 12.336], [3.4, 7.391, 18.067], [2.547, 2.269, 14.002], [7.485, 1.32, 14.865], [8.37, 0.095, 16.133], [10.338, 4.398, 15.869], [6.875, 4.774, 18.169]]}, "structure_after_r2SCAN": {"cell_angstrom": [10.5, 10.5, 29.0], "elements": "O O Si O O O O O O O Si O O O Si Si O O Si Si O O Si Si O O Si O Si Si O Si Si Si Si Si O Si Si O Si O Si O O O O O Si O O O O O O Si O O O O O O O Si O O Si O O O O O Hf O O Hf O O O O O Hf Hf Hf O Hf O O O O Hf O O O Hf O O Hf Hf O O O O O O O Hf O O O Hf Hf Hf O O O O O O O O Hf O O O Hf Hf Hf O Hf O Hf O O Hf O O O O Hf Hf Hf O O O O O O Po O Ca Po Ca O O Ca O O O Ca Po O Po O", "tags": "01011101001011010000100101111100011100000000010100001111011111011111100021121221221111222221221111221121121221112112212122112112122221121122122111111111111111111111", "positions_angstrom": [[8.918, 8.432, 8.344], [0.589, 2.714, 13.73], [9.775, 1.052, 7.111], [7.763, 10.177, 10.052], [0.751, 0.27, 13.054], [5.493, 0.792, 10.992], [4.837, 8.443, 7.942], [9.967, 8.217, 13.67], [6.283, 1.078, 8.558], [0.777, 1.049, 6.523], [5.957, 8.251, 12.99], [5.702, 6.305, 5.514], [10.524, 1.926, 11.196], [4.888, 6.546, 9.925], [7.134, 6.383, 6.386], [10.347, 1.636, 12.843], [3.78, 4.45, 5.259], [2.109, 9.531, 5.398], [1.842, 8.138, 6.24], [5.511, 2.351, 7.913], [5.864, 6.726, 12.374], [2.535, 3.349, 7.213], [4.111, 5.93, 5.91], [8.022, 3.869, 10.419], [6.579, 3.515, 7.69], [9.463, 8.427, 10.963], [0.548, 1.144, 9.904], [2.996, 0.453, 11.87], [8.911, 8.041, 12.549], [8.29, 8.678, 9.847], [4.159, 5.885, 7.534], [8.142, 3.76, 7.412], [2.794, 3.078, 8.782], [8.846, 5.058, 12.946], [2.32, 4.596, 11.296], [1.644, 10.026, 11.972], [8.94, 2.442, 6.811], [2.239, 0.499, 6.097], [9.228, 8.556, 6.754], [8.087, 7.658, 5.984], [5.133, 6.892, 8.377], [8.111, 5.044, 6.387], [3.501, 2.99, 5.948], [4.367, 2.756, 8.981], [4.866, 2.257, 6.438], [7.55, 4.56, 13.738], [2.849, 6.98, 5.591], [6.793, 4.919, 10.579], [3.508, 9.333, 8.272], [3.264, 0.193, 7.378], [6.653, 6.576, 7.928], [2.259, 8.384, 7.809], [7.137, 7.618, 10.178], [3.064, 3.658, 12.252], [1.543, 5.909, 11.613], [4.308, 10.246, 11.238], [0.204, 7.961, 6.296], [2.375, 4.367, 9.688], [7.512, 2.339, 10.494], [5.652, 8.4, 14.519], [1.938, 8.495, 12.192], [8.807, 1.262, 13.113], [8.663, 4.085, 8.923], [6.807, 0.966, 10.089], [3.644, 9.657, 9.82], [0.986, 10.149, 10.421], [6.258, 6.412, 10.855], [1.843, 1.872, 9.263], [3.887, 1.827, 17.997], [9.102, 10.183, 6.502], [2.8, 1.732, 5.166], [9.939, 0.973, 8.731], [10.787, 7.517, 23.18], [5.502, 9.898, 19.94], [7.37, 7.073, 18.001], [7.287, 2.269, 23.182], [1.984, 4.674, 19.844], [2.04, 3.562, 23.554], [3.787, 0.794, 21.793], [7.349, 9.731, 18.077], [10.786, 8.769, 21.596], [3.787, 2.268, 23.18], [5.553, 0.65, 18.332], [10.815, 8.522, 19.466], [2.065, 9.92, 19.874], [9.06, 5.946, 18.376], [9.037, 1.124, 23.607], [3.787, 6.045, 21.795], [7.288, 6.044, 21.794], [9.036, 8.812, 23.554], [9.038, 4.932, 22.082], [9.08, 9.923, 19.917], [10.788, 6.046, 21.791], [2.036, 1.122, 23.605], [2.026, 0.707, 18.101], [5.537, 4.678, 19.904], [9.023, 4.628, 19.917], [10.794, 3.179, 19.469], [3.787, 7.518, 23.182], [5.537, 1.122, 23.606], [2.038, 7.361, 19.663], [9.078, 4.13, 11.6], [10.787, 0.795, 21.794], [3.787, 4.613, 17.948], [8.619, 2.725, 15.642], [5.538, 6.372, 23.606], [5.419, 5.954, 18.234], [7.286, 8.768, 21.598], [10.786, 3.519, 21.6], [1.559, 5.607, 15.87], [7.308, 8.449, 19.572], [9.077, 0.587, 18.188], [7.288, 7.517, 23.181], [10.734, 7.046, 17.952], [10.186, 5.21, 13.829], [5.533, 3.563, 23.555], [9.034, 3.564, 23.556], [10.715, 4.522, 17.907], [7.287, 0.795, 21.794], [5.571, 2.135, 19.805], [9.04, 6.372, 23.607], [5.537, -0.318, 22.081], [4.894, 9.0, 12.015], [4.492, 0.719, 14.022], [3.787, 3.518, 21.596], [3.805, 3.257, 19.46], [7.285, 3.164, 19.504], [2.036, -0.318, 22.079], [5.935, 6.075, 16.136], [5.537, 4.932, 22.082], [5.536, 8.812, 23.555], [9.036, -0.317, 22.081], [7.287, 3.517, 21.598], [7.263, 1.768, 17.909], [3.735, 8.515, 19.453], [2.035, 8.813, 23.552], [2.026, 2.126, 19.63], [9.073, 7.377, 19.829], [3.787, 8.767, 21.597], [10.787, 2.268, 23.182], [2.05, 5.927, 18.16], [2.036, 4.932, 22.082], [2.036, 6.372, 23.606], [9.056, 2.079, 19.66], [8.852, 5.397, 16.172], [7.486, 8.824, 12.725], [3.766, 9.814, 17.888], [2.45, 0.788, 15.98], [7.001, 4.41, 15.804], [10.807, 9.856, 17.954], [1.116, 7.675, 10.342], [3.976, 9.967, 15.47], [1.221, 6.917, 13.906], [5.493, 7.399, 19.661], [5.731, 0.066, 16.288], [7.222, 8.462, 16.182], [10.773, 1.865, 17.796], [8.539, 6.491, 12.249], [3.73, 7.117, 17.836], [2.782, 2.079, 13.92], [7.671, 1.151, 14.856], [8.712, -0.091, 15.943], [10.583, 4.177, 15.722], [7.202, 4.511, 17.961]]}, "run_times": ["melt and quench of 2 cells with the learned potential PET-MAD, 64 runs (164 atoms): 1,978 to 8,835 s each on 4 vCPUs (AMD EPYC, Intel Xeon).", "r²SCAN relaxation, 127 runs (164 atoms): 495 to 2,556 s each on 16 vCPUs (AMD EPYC, Intel Xeon).", "HSE06 single point, 4 runs (164 atoms): 1,406 to 2,789 s each on 16 vCPUs (Intel Xeon)."]}